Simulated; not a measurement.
{"formula": "Hf2Co12B7", "space_group": "P-6", "property": "magnetic ground state among collinear orders", "method": {"name": "r²SCAN", "program": "dft", "known_error": "On metals of V to Ni other than oxides and halides in our tests, it told rightly whether a magnet has a net moment or is an antiferromagnet in 82 of 96, made strong magnets' net moments 14% too large on average, and gave moments to 13 of 22 that have no magnetic order. Its competing phases and elements may have used any of our builds. Put on one zero, their energies agreed within 0.13 meV per atom in nine of ten, but about one magnetic run in fifty ended in another state."}, "notes": ["The moments are spins alone, and a site's is that within a sphere whose radius is about 0.4 of its atom's shortest bond.", "A label such as Co1 counts that element's sites, in the structure's order.", "The values with spin–orbit coupling rest on a further run, with no atom moved and the spins started along c. All the others leave it out.", "r²SCAN puts the magnetic metals Cr, Fe and Co too low in energy beside many of their compounds, so one that has been made can seem unstable, most of all where that element is among its competing phases.", "Plain r²SCAN's moments in the antiferromagnetic metals that we tested were about right where the measured ones are large, but 1 to 2 μB too high where those are about 2 μB or less. Plain r²SCAN also gives moments, small or large, to many metals that have no magnetic order."], "caution": "Some of these results are doubtful; see the notes after them.", "structure": {"cell": {"a": 8.246, "c": 3.336}, "sites": [["Hf", "1a", 0, 0, 0], ["Hf", "1d", "1/3", "2/3", 0.5], ["Co", "3j", 0.0935, 0.3915, 0], ["Co", "3j", 0.3911, 0.2182, 0], ["Co", "3k", 0.0574, 0.7711, 0.5], ["Co", "3k", 0.5458, 0.1183, 0.5], ["B", "1e", "2/3", "1/3", 0], ["B", "3j", 0.0816, 0.6316, 0], ["B", "3k", 0.2674, 0.0504, 0.5]], "relaxed_in": "r²SCAN", "starting_structure": "a calculated one from the Alexandria database"}, "values": {"magnetic_order": "antiferromagnetic", "kind_of_order_is_decided_in_this_method": false, "net_moment_μB_per_formula_unit": 0.0, "site_moments_μB": {"Co1": [0.07, -0.07, 0.0], "Co2": [0.11, -0.11, 0.08, -0.08, 0.03, -0.03], "Co3": [0.21, -0.21, 0.16, -0.16], "Co4": [0.91, -0.91, 0.87, -0.87, 0.85, -0.85], "B1": [0.03, -0.03]}, "with_spin_orbit": {"sizes_of_spin_moments_μB": {"Co": {"from": 0.01, "to": 0.91}}}, "without_it_on_the_same_k_points": {"sizes_of_spin_moments_μB": {"Co": {"from": 0.01, "to": 0.91}}}, "list_of_orders": [{"order": "the ground state's order (spins opposed in 1/3 of the Co3–Co4 pairs at 2.45 Å, none of the Co3–Co3 pairs at 3.34 Å and none of the Co4–Co4 pairs at 3.34 Å)", "energy_meV_per_magnetic_atom": -3.1}, {"order": "parallel spins", "energy_meV_per_magnetic_atom": 0}, {"order": "spins opposed in half of the Co4–Co4 pairs at 3.34 Å (0.8 μB on only half of the Co)", "energy_meV_per_magnetic_atom": 5.1}]}, "ground_state": {"method": "r²SCAN", "program": "dft", "energy_above_hull_meV_per_atom": 84}, "notes_on_the_results": {"notes": ["By their coarse meshes of k-points, the list's energies can be several meV off.", "The magnetic order is undecided, since the lowest states are too close to rank with confidence. One of them has a net moment of 0.9 μB per formula unit, and the values are for another. Spins are parallel out to 4.27 Å, and opposed in 2/3 of the Co4–Co4 pairs at 5.59 Å and in 2/3 at 6.51 Å. That leaves out the Co atoms with smaller moments. The spins form (100) layers 2.3 to 4.8 Å apart, two up and two down.", "This is the lowest state found from ten collinear starts. The list's distances and energies, per magnetic atom, are from rougher runs with fewer k-points, on the structure relaxed from parallel spins. With the full k-points, and relaxed only where that promised a gain, this state lies 3.5 meV per magnetic atom below parallel spins. Relaxing this order promised next to no gain, so its structure is the one to which the parallel start relaxed. The list leaves out further states, from +15.8 up. The atoms that count as magnetic here are 1/4 of the Co."]}}